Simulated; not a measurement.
{"formula": "Li2CdSiO4", "space_group": "Pmn2_1", "property": "lattice thermal conductivity", "of": {"temperature_K": 600}, "method": {"name": "the phonons' Boltzmann equation with three-phonon, four-phonon and isotope scattering, and wave-like tunnelling between branches, on forces from r²SCAN", "program": "The DFT code, phono3py 4.13 and FourPhonon 1.3, with our own scripts for the force constants", "known_error": "In our test of r²SCAN near 300 K on 7 crystals with such strongly damped phonons, it was typically a factor of 1.4 from the measured value, and mostly too low."}, "notes": ["The crystal is taken as perfectly ordered, and any mixing of its elements on one kind of site, as in a solid solution, would usually lower the conductivity, and greatly if their masses differ widely.", "The conductivity is a mean over directions, for the perfect lattice as it is at 0 K, whether or not that survives to this temperature.", "The force constants were fitted to the forces in 86 randomly displaced supercells, with Born charges found by perturbation theory with r²SCAN.", "The strongest bonds set the cubic forces' share, which says little of a loosely held atom.", "The carriers' medians are weighted by the heat that each mode carries, and that of the free path needn't be the product of the other two. These medians follow whichever modes still carry the heat, so more scattering can raise them.", "Branches are counted from the lowest at each wavevector.", "The phonons' mesh has 441 wavevectors, and a listed mode's share of the heat is that of all its equivalent wavevectors together. The modes nearest Γ also stand for the longer waves that the mesh misses, so their shares, and those of the lowest frequencies, depend on the mesh.", "Tunnelling between branches is in the conductivity, and is left out of the shares of the heat and of the medians.", "An element's sites are numbered in the order in which the structure lists them.", "Wavevectors q are in the reciprocal axes of the conventional cell.", "The remaining notes are on the crystal's structure and ground state.", "The gap in r²SCAN is typically 20 to 30% too narrow, by our tests."], "caution": "Some of these results are doubtful; see the notes after them.", "structure": {"cell": {"a": 6.505, "b": 5.323, "c": 5.043}, "sites": [["Li", "4b", 0.2495, 0.1703, 0], ["Cd", "2a", 0, 0.3226, 0.4962], ["Si", "2a", 0, 0.6871, 0.0071], ["O", "2a", 0, 0.3854, 0.9329], ["O", "2a", 0, 0.7112, 0.3305], ["O", "4b", 0.2024, 0.8272, 0.8831]], "relaxed_in": "r²SCAN", "starting_structure": "a calculated one from the Materials Cloud three-dimensional crystals database, as copied in the data set Massive Atomic Diversity"}, "values": {"conductivity_W_per_m_K": 3.2, "conductivity_by_axis_W_per_m_K": {"a": 4.2, "b": 2.1, "c": 3.2}, "isotopically_pure_conductivity_W_per_m_K": 3.2, "conductivity_in_100_nm_grains_W_per_m_K": 2.5, "conductivity_by_axis_within_one_100_nm_grain_W_per_m_K": {"a": 3.2, "b": 1.7, "c": 2.4}, "frequency_below_which_heat_is_carried_in_100_nm_grains_cm-1": {"50%": 64, "90%": 235}, "percent_of_heat_by_the_lowest_three_branches_in_100_nm_grains": 64, "lattice_thermal_diffusivity_mm2_per_s": 0.93, "isochoric_heat_capacity_MJ_per_m3_K": 3.4, "heat_carriers": {"median_free_path_nm": 25, "median_speed_km_per_s": 2.6, "median_lifetime_ps": 8.6, "percent_of_heat_capacity_that_carries_half_the_heat": 0.49}, "frequency_below_which_heat_is_carried_cm-1": {"50%": 55, "90%": 203}, "percent_of_heat_by_frequency_cm-1": {"0 to 50": 43, "50 to 100": 34, "100 to 150": 8, "150 to 200": 4, "200 to 250": 4, "250 to 300": 1, "over 300": 5}, "percent_of_heat_by_branch": {"1": 27, "2": 25, "3": 21, "4": 2, "5": 7, "6": 4, "7 to 48": 15}, "modes_that_carry_the_most_heat": [{"branch": 3, "at": "q = (1/7, 0, 0)", "equivalent_wavevectors": 2, "frequency_cm-1": 50, "speed_km_per_s": 6.4, "lifetime_ps": 18, "percent_of_heat": 4.9}, {"branch": 3, "at": "q = (1/7, 0, 1/9)", "equivalent_wavevectors": 4, "frequency_cm-1": 64, "speed_km_per_s": 5.7, "lifetime_ps": 9.4, "percent_of_heat": 3.7}, {"branch": 1, "at": "q = (0, 0, 1/9)", "equivalent_wavevectors": 2, "frequency_cm-1": 19, "speed_km_per_s": 2.5, "lifetime_ps": 73, "percent_of_heat": 3.0}, {"branch": 2, "at": "q = (1/7, 0, 1/9)", "equivalent_wavevectors": 4, "frequency_cm-1": 36, "speed_km_per_s": 3.6, "lifetime_ps": 18, "percent_of_heat": 2.8}, {"branch": 1, "at": "q = (0, 1/7, 0)", "equivalent_wavevectors": 2, "frequency_cm-1": 25, "speed_km_per_s": 2.6, "lifetime_ps": 47, "percent_of_heat": 2.8}, {"branch": 3, "at": "q = (1/7, 1/7, 0)", "equivalent_wavevectors": 4, "frequency_cm-1": 67, "speed_km_per_s": 5.1, "lifetime_ps": 7.3, "percent_of_heat": 2.6}, {"branch": 3, "at": "q = (0, 0, 1/9)", "equivalent_wavevectors": 2, "frequency_cm-1": 46, "speed_km_per_s": 5.8, "lifetime_ps": 11, "percent_of_heat": 2.6}, {"branch": 2, "at": "q = (1/7, 1/7, 1/9)", "equivalent_wavevectors": 8, "frequency_cm-1": 42, "speed_km_per_s": 3.1, "lifetime_ps": 11, "percent_of_heat": 2.5}], "heat_capacity_weighted_anharmonic_linewidth_percent_of_frequency": 4.4, "cubic_forces_at_classical_thermal_displacements_percent_of_harmonic": 24, "four_phonon_percent_of_heat_carrying_phonons_scattering": 12, "tunnelling_percent_of_conductivity": 16}, "ground_state": {"method": "r²SCAN", "program": "dft", "energy_above_hull_meV_per_atom": 0, "magnetic_order": "none"}, "notes_on_the_results": {"notes": ["The conductivity would be 12% higher without four-phonon scattering, and unchanged in the relaxation-time approximation.", "Our own correction for the longest sound waves, which phono3py's mesh samples poorly, gives 14% of the conductivity.", "The grains' walls are taken to scatter every phonon. The conductivity in grains includes 0.50 W/(m K) of tunnelling, which was calculated again with the walls' scattering added to the modes' widths. The values by axis within one grain include tunnelling.", "Tunnelling isn't calculated again for the mean values without four-phonon scattering and with one isotope of each element, but is held at 0.50 W/(m K).", "By the fitted force constants, the lowest optical mode at Γ is 79 cm⁻¹, moving the atoms mostly along a, with 81% of its kinetic energy on Cd and 15% on O (15% on O3); and the lowest mode of the waves that double the cell, at q = (0, 1/2, 0), is 62 cm⁻¹, moving the atoms mostly along c, with 73% of its kinetic energy on Cd and 17% on O. A mode can be low because its atoms are heavy, so these shares needn't show which atom is held most loosely.", "At 600 K its phonons are strongly damped. Heat then also shifts their frequencies, which is left out, and can change the value by a third or more.", "A separate calculation of its harmonic spectrum, by frozen waves, found no imaginary mode at its own wavevectors."]}, "run_times": {"this_property": ["Drawing of randomly displaced supercells: 2 s on 4 vCPUs (Intel Xeon).", "r²SCAN single point, 24 runs: from 16 s (48 atoms, 6 k-points) to 22 s (48 atoms, 2×2×2 k-mesh) on 4 vCPUs (AMD EPYC), summing to 7.8 min.", "r²SCAN single point, 66 runs: from 7 s (80 atoms, 4 k-points) to 19 s (80 atoms, 6 k-points) on 16 vCPUs, summing to 12 min.", "r²SCAN DFPT permittivity and Born charges with their ground state (16 atoms, 72 k-points, further k-points of its own for the field's response): 14 s on 16 vCPUs (AMD EPYC).", "phono3py and FourPhonon, phonon Boltzmann transport with three-phonon scattering and randomly sampled four-phonon processes, after a fit of force constants to given forces (16 atoms, 441 three-phonon q-points): 3.4 min on 16 vCPUs (Intel Xeon).", "Together these used 4.8 vCPU-hours."]}}